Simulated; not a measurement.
{"formula": "SrMoO4", "space_group": "I4_1/a", "property": "the optical frequencies, with the atoms that move in each", "method": {"name": "lattice dynamics at Γ, starting from the crystal as relaxed in LDA", "program": "our DFT code", "run_in": "LDA", "as_run": ["Our DFT code calculated the vibrations at Γ by perturbation theory in LDA, for the relaxed crystal."], "in_general": "The harmonic frequencies at the zone centre of the primitive cell are calculated in the ground state's own method and magnetic order, for a metal or an insulator. They leave out the longitudinal shift, anharmonicity and the rest of the zone, so they can't show that a crystal is stable. Against 15 or more crystals' measurements, r²SCAN's and HSE06's highest frequency was typically 2 or 3% off, more if soft. Our DFT code gives the force constants, or VASP the forces on displaced atoms, from which our own scripts take them. The scripts impose the crystal's symmetry and the acoustic sum rule, and find the modes."}, "notes": ["Our DFT code calculated the vibrations at Γ by perturbation theory in LDA, for the relaxed crystal."], "structure": {"origin_choice": 2, "cell": {"a": 5.316, "c": 11.643}, "sites": [["Sr", "4a", 0, 0.25, 0.125], ["Mo", "4b", 0, 0.25, 0.625], ["O", "16f", 0.1458, 0.0142, 0.7088]], "relaxed_in": "LDA", "starting_structure": "a measured one from the Crystallography Open Database"}, "values": {"lowest_optical_vibration_at_Γ_in_cm⁻¹": 87, "highest_vibration_at_Γ_without_the_longitudinal_shift_in_cm⁻¹": 900}, "notes_on_the_results": {"notes": ["Optical vibrations at Γ in cm⁻¹, each with the element that has the largest share of its kinetic energy: 87 (66% Mo), 120 (×2, 54% Sr), 129 (×2, 87% O), 151 (×2, 40% Sr), 165 (61% Sr), 175 (×2, 51% Sr), 175 (87% Sr), 198 (100% O), 231 (100% O), 248 (88% O), 254 (×2, 87% O), 316 (×2, 87% O), 325 (100% O), 333 (98% O), 368 (95% O), 383 (×2, 93% O), 404 (96% O), 409 (100% O), 798 (83% O), 809 (×2, 79% O), 816 (×2, 79% O), 851 (78% O), 898 (100% O), 900 (100% O). In a polar crystal these are the transverse frequencies.", "Each element's frequency in cm⁻¹, if one of its atoms moved in every primitive cell, all in step, with the other atoms held, as a root mean square over sites and directions: Sr 147, Mo 399 and O 509. The root mean square of all the frequencies at Γ, with the three acoustic ones as zero, is 451 cm⁻¹."]}, "run_times": {"this_calculation": ["Our DFT code, LDA DFPT Γ-point phonons with their ground state (12 atoms, 75 k-points): 22 s on 16 vCPUs (AMD EPYC)."]}}